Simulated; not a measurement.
{"series": "Sc(N(CH3)2)3* → Sc(CH3NCH2)(N(CH3)2)2* + H*, on the clean faces of conductors", "what_changes": "the face", "about": "These values are gathered from the members' own records, and the series may have further members that aren't given here. A pair of members is compared in the methods that have both. The methods disagree on it if two put it in opposite orders, each by more than any stated margin, and it's otherwise too close to tell if one is within that margin. Signs are counted likewise. A percentage is null where the mean size is within the margin. Agreement between methods doesn't show that they're right.", "quantities": [{"quantity": "the reaction's energy, in eV", "methods_and_checks": ["Plane-wave PAW DFT. rev-vdW-DF2 made the structures and vibrations, from starts that learned potentials proposed, and r²SCAN+rVV10, optB88-vdW and RPBE are single points on those structures. optB88-vdW is close kin to rev-vdW-DF2, so their agreement shows little, and RPBE has no dispersion, so it binds large fragments too weakly. A star marks what is adsorbed. Each fragment is alone in its cell on a clean face, where a film that grows is crowded and rough. Energies are electronic, with no zero-point energy unless they say so. Against 9 binding energies of H, O and small molecules on Ru, Rh and Ir, derived from measurements, the mean absolute error was 0.33 eV (29% of the mean size) in rev-vdW-DF2, 0.49 (43%) in r²SCAN+rVV10, 0.33 (29%) in optB88-vdW and 0.29 (25%) in RPBE. In rev-vdW-DF2, all of them were too strong. RPBE's error is mostly that of NH₃ and two alkanes, which it binds too weakly or not at all. In rev-vdW-DF2, 7 differences between them of over 0.2 eV (0.61 on average) were 25% off, and 100% had the right sign. So rev-vdW-DF2 missed our pass mark (0.2 eV and 25%, with differences under 50% off and 85% right in sign). Trends between faces are barely tested. No measured case had a halogen, a precursor or a large ligand, or was on Mo or a compound. In all 26 whole reactions that were checked against tabulated enthalpies (of metal halides, carbonyls and RuO₄), all four methods put the way from the gaseous precursor to the film too far uphill, by a mean 1.6 to 1.9 eV a molecule (47% to 57% of the mean size). Their spread doesn't show this error, and how it's shared among the steps is unknown."], "members": [{"member": "Al₃Sc(111)", "rev-vdW-DF2": -0.02, "r²SCAN+rVV10": -0.12, "optB88-vdW": 0.06, "RPBE": 0.18}, {"member": "ScSi(010)", "rev-vdW-DF2": -0.55, "r²SCAN+rVV10": -0.61, "optB88-vdW": -0.59, "RPBE": -0.46}], "agreement": {"margin": 0.05, "all methods but RPBE": {"on_each_member's_sign": {"agree": 1, "disagree": 1}, "on_each_pair's_order": {"agree": 1, "disagree": 0}}, "all methods": {"on_each_member's_sign": {"agree": 1, "disagree": 1}, "on_each_pair's_order": {"agree": 1, "disagree": 0}}, "r²SCAN+rVV10 against rev-vdW-DF2": {"on_each_member's_sign": {"agree": 1, "disagree": 0, "too_close_to_tell": 1}, "on_each_pair's_order": {"agree": 1, "disagree": 0}, "mean_difference": -0.08, "mean_absolute_difference_as_percent_of_the_mean_size": 28.1, "mean_absolute_difference_in_changes_between_members_as_percent_of_their_mean_size": 7.5}, "optB88-vdW against rev-vdW-DF2": {"on_each_member's_sign": {"agree": 1, "disagree": 0, "too_close_to_tell": 1}, "on_each_pair's_order": {"agree": 1, "disagree": 0}, "mean_difference": 0.02, "mean_absolute_difference_as_percent_of_the_mean_size": 21.1, "mean_absolute_difference_in_changes_between_members_as_percent_of_their_mean_size": 22.6}, "RPBE against rev-vdW-DF2": {"on_each_member's_sign": {"agree": 1, "disagree": 0, "too_close_to_tell": 1}, "on_each_pair's_order": {"agree": 1, "disagree": 0}, "mean_difference": 0.145, "mean_absolute_difference_as_percent_of_the_mean_size": 50.9, "mean_absolute_difference_in_changes_between_members_as_percent_of_their_mean_size": 20.8}}}, {"quantity": "the barrier, as the rise from the reactants to the highest of them, the top and the products, in eV", "methods_and_checks": ["Plane-wave PAW DFT. rev-vdW-DF2 made the structures and vibrations, from starts that learned potentials proposed, and r²SCAN+rVV10, optB88-vdW and RPBE are single points on those structures. optB88-vdW is close kin to rev-vdW-DF2, so their agreement shows little, and RPBE has no dispersion, so it binds large fragments too weakly. A star marks what is adsorbed. Each fragment is alone in its cell on a clean face, where a film that grows is crowded and rough. Energies are electronic, with no zero-point energy unless they say so. Against 15 barriers of small molecules on Ru, Rh, Ir and NiAl, derived from measurements (three are those of functionals that match molecular beams, one of them RPBE), the mean absolute error was 0.41 eV (46% of the mean size) in rev-vdW-DF2, 0.50 (55%) in r²SCAN+rVV10, 0.35 (39%) in optB88-vdW and 0.16 (18%) in RPBE. On average rev-vdW-DF2 put the 7 from the gas 0.56 eV (77%) too low, the 5 splittings on the surface 0.29 eV (31%) too low and the 3 recombinations 0.28 eV (22%) too high. In rev-vdW-DF2, 29 differences between them of over 0.2 eV (0.87 on average) were 58% off, and 86% had the right sign. So rev-vdW-DF2 missed our pass mark (0.2 eV and 25%, with differences under 50% off and 85% right in sign). RPBE met it. Trends between faces are barely tested. No measured case had a halogen, a precursor or a large ligand, or was on Mo or a silicide. In all 26 whole reactions that were checked against tabulated enthalpies (of metal halides, carbonyls and RuO₄), all four methods put the way from the gaseous precursor to the film too far uphill, by a mean 1.6 to 1.9 eV a molecule (47% to 57% of the mean size). Their spread doesn't show this error, and how it's shared among the steps is unknown."], "members": [{"member": "Al₃Sc(111)", "rev-vdW-DF2": 0.75, "r²SCAN+rVV10": 0.79, "optB88-vdW": 0.81, "RPBE": 0.91}, {"member": "ScSi(010)", "rev-vdW-DF2": 0.78, "r²SCAN+rVV10": 0.82, "optB88-vdW": 0.79, "RPBE": 0.88}], "agreement": {"margin": 0.05, "all methods but RPBE": {"on_each_member's_sign": {"agree": 2, "disagree": 0}, "on_each_pair's_order": {"agree": 0, "disagree": 0, "too_close_to_tell": 1}}, "all methods": {"on_each_member's_sign": {"agree": 2, "disagree": 0}, "on_each_pair's_order": {"agree": 0, "disagree": 0, "too_close_to_tell": 1}}, "r²SCAN+rVV10 against rev-vdW-DF2": {"on_each_member's_sign": {"agree": 2, "disagree": 0}, "on_each_pair's_order": {"agree": 0, "disagree": 0, "too_close_to_tell": 1}, "mean_difference": 0.04, "mean_absolute_difference_as_percent_of_the_mean_size": 5.2, "mean_absolute_difference_in_changes_between_members_as_percent_of_their_mean_size": null}, "optB88-vdW against rev-vdW-DF2": {"on_each_member's_sign": {"agree": 2, "disagree": 0}, "on_each_pair's_order": {"agree": 0, "disagree": 0, "too_close_to_tell": 1}, "mean_difference": 0.035, "mean_absolute_difference_as_percent_of_the_mean_size": 4.6, "mean_absolute_difference_in_changes_between_members_as_percent_of_their_mean_size": null}, "RPBE against rev-vdW-DF2": {"on_each_member's_sign": {"agree": 2, "disagree": 0}, "on_each_pair's_order": {"agree": 0, "disagree": 0, "too_close_to_tell": 1}, "mean_difference": 0.13, "mean_absolute_difference_as_percent_of_the_mean_size": 17.0, "mean_absolute_difference_in_changes_between_members_as_percent_of_their_mean_size": null}}}]}